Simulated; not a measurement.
{"formula": "Yb3ScO6", "space_group": "R-3", "property": "Bader charges", "method": {"name": "r²SCAN, with Bader's analysis of the density", "program": "our DFT code", "known_error": "In our tests on over 100 crystals, our DFT code's and VASP's mean charges of an element differed by 0.01 e in the median, and by about 0.3 e at most, in perchlorates, where our DFT code's match a calculation with all the electrons."}, "notes": ["A Bader charge is not an oxidation state: in a salt it's usually smaller, and in an alloy it also counts how the atoms share the space.", "Our own script averages the atoms' charges, and gives any maximum of the density on a bond between two like atoms of a non-metal or metalloid to those atoms.", "The values leave out spin–orbit coupling.", "The remaining notes are on the crystal's structure and ground state.", "r²SCAN binds trivalent Yb too weakly, by about 0.6 eV for each Yb atom beyond its usual error, and divalent YbCl₂ by 0.4, in our tests against measurement. It also puts Yb's filled 4f levels too high, which narrows the gap of a compound of divalent Yb or closes it.", "Beside the open 4f shell of trivalent Ce, Eu or Yb, the gap in r²SCAN usually opens at the 4f levels, and was 4 to 8 times too narrow in our tests on five oxides.", "With spin–orbit coupling a gap in r²SCAN is usually too narrow, so it needn't be nearer the real one than the gap without.", "r²SCAN can choose the wrong magnetic order, or give one to a crystal that really has none."], "caution": "The crystal's structure or ground state is in some doubt; see the notes after the results.", "structure": {"cell": {"a": 9.311, "c": 10.797}, "sites": [["Yb", "18f", 0.0421, 0.2668, 0.2051], ["Sc", "3a", 0, 0, 0], ["Sc", "3b", 0, 0, 0.5], ["O", "18f", 0.0278, 0.2113, 0.4028], ["O", "18f", 0.0278, 0.187, 0.8782]], "relaxed_in": "r²SCAN", "starting_structure": "a guess, made by putting other elements into another crystal's structure, and relaxing or resizing it with learned potentials"}, "values": {"mean_charges_e": {"Yb": 2.13, "Sc": 2.09, "O": -1.41}, "mean_basin_volumes_Å3": {"Yb": 12.7, "Sc": 8.3, "O": 14.8}}, "ground_state": {"method": "r²SCAN", "program": "our DFT code", "energy_above_hull_meV_per_atom": 12, "magnetic_order": "ferromagnetic", "kind_of_order_is_decided_in_this_method": false}, "notes_on_the_results": {"notes": ["The remaining notes are on the crystal's structure and ground state.", "The magnetic order is undecided, since the lowest states are too close to rank with confidence.", "The gap depends on the order: in r²SCAN and on the same k-points, another state, with opposed spins and no net moment, has a gap that is 0.12 eV wider."]}, "run_times": {"this_property": ["Our DFT code, r²SCAN single point with Bader charges (20 atoms, 160 k-points, spin-polarised): 3.5 min on 16 vCPUs (Intel Xeon)."]}}